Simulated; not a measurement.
{"formula": "SiC", "space_group": "P6_3mc", "property": "point defect", "of": {"defect": "Sc on C's site", "site": ["C", "2b", "1/3", "2/3", 0.4381]}, "method": {"name": "HSE06 supercell at one k-point, with the atoms relaxed from where r²SCAN left them after a search in PBEsol, and corrected for its size, with r²SCAN's changes of energy in a larger supercell of 184 atoms", "program": "VASP 6.6.1, with our DFT code for the band gap and the permittivities, our DFT code for the search for higher spins, and pydefect 0.10.1 for the correction", "known_error": "This sort of defect wasn't checked systematically, but donors' levels deeper than 0.1 eV were 0.3 eV from measured ones on average, and anion vacancies' 0.5 eV; those tests had no larger supercell and no relaxation in the hybrid. This method failed a later check on 3d metals on a host atom's site, though it would have passed without the cases in Ge. It missed 10 of 29 measured levels, and we allowed at most a fifth. With each missed one put at a band edge, it was off by 22% of the gap on average, and a guess of mid-gap by 22%. That leaves out 16 more, which it hadn't settled or hadn't been run for. Of the 14 in hosts other than Ge it missed 1, and was off by 9%, against that guess's 22%."}, "notes": ["Where Sc has a partly filled d or f shell, its levels are less sure, since its starting structures and spins come from semilocal functionals, and a hybrid too can misplace such a shell.", "The remaining notes are on the crystal's structure and ground state.", "A crystal with this formula and space group has been made, but this one began from another, predicted structure, and needn't have the same arrangement of atoms.", "The gap in r²SCAN is typically 20 to 30% too narrow, by our tests."], "caution": "Some of these results are doubtful; see the notes after them.", "structure": {"cell": {"a": 3.078, "c": 10.076}, "sites": [["Si", "2a", 0, 0, 0], ["Si", "2b", "1/3", "2/3", 0.2501], ["C", "2a", 0, 0, 0.1874], ["C", "2b", "1/3", "2/3", 0.4381]], "relaxed_in": "r²SCAN", "starting_structure": "a calculated one from the Alexandria database"}, "values": {"host_band_gap_eV": 3.14, "stable_charges": [3, 2, 1, 0, -1], "further_charges_may_be_stable": true, "transition_levels": [{"charges": "+3/+2", "above_valence_band_eV": 0.51, "below_conduction_band_eV": 2.63}, {"charges": "+2/+1", "above_valence_band_eV": 0.98, "below_conduction_band_eV": 2.16}, {"charges": "+1/0", "above_valence_band_eV": 2.75, "below_conduction_band_eV": 0.4}, {"charges": "0/-1", "above_valence_band_eV": 2.94, "below_conduction_band_eV": 0.2}], "capture_of_a_carrier": {"charge_before": -1, "captures": "hole", "zero_phonon_line_eV": 2.94, "relaxation_energy_eV": 0.48, "mean_phonon_energy_meV": 46, "huang_rhys_factor": null, "classical_barrier_to_nonradiative_capture_eV": null, "emission_peak_if_radiative_eV": 2.46, "emission_width_at_300_K_eV": 0.42}}, "measured": ["Measured on SiC (6H, P63mc): defect level above the valence band 0.24 eV (for Sc, acceptor, thermal ionisation).", "Measured on SiC (phase not stated): defect level above the valence band 0.5 eV (for Sc, acceptor, thermal activation energy at low concentration).", "Measured on SiC (6H, P63mc): defect level above the valence band 0.24 eV (for Sc, acceptor).", "Measured on SiC (6H, P63mc): defect level above the valence band 0.55 eV (for Sc, acceptor, thermal ionisation energy, one of two values, Hall or admittance spectroscopy)."], "ground_state": {"method": "r²SCAN", "program": "our DFT code", "energy_above_hull_meV_per_atom": 0, "magnetic_order": "none"}, "notes_on_the_results": {"notes": ["Charges from +3 to −2 were calculated, in a supercell of 96 atoms whose images lie 10.1 Å apart. There, at one mean-value k-point, away from Γ, VASP relaxed 59 defect structures with PBEsol, and then, with r²SCAN, the best at each charge that the defect held. A relaxation stops, often at its first step in the second functional, once it is predicted to gain under 4 meV more in the first or 8 meV in the second, and that gain is counted. One that runs out of steps may have up to 50 meV left. The size correction (after Kumagai and Oba) uses a static permittivity of 9.8 to 10.4 by axis. Each of two sites of C had its own search through the charges. The numbers here are for the site C2, on which the defect costs least in r²SCAN, to within 0.05 eV, at a charge of 0.", "VASP then relaxed the perfect cell and seven of the defect's structures in HSE06, on the same lattice. The perfect cell's atoms hardly moved. The valence-band top is the perfect cell's highest level, moved by r²SCAN's step from its k-point to the true top, and the gap of 3.1 eV is HSE06's by our DFT code.", "With r²SCAN, VASP also relaxed the states that are stable or nearly so in a larger supercell, of 184 atoms whose images lie 13.0 Å apart, and corrected them likewise. That changed their energies by −0.05 eV at +3, +0.01 eV at +2, −0.03 eV at +1, +0.02 eV at 0 and −0.02 eV at −1. HSE06 wasn't run in that cell, and its energies at those charges are given the same changes.", "As the Fermi level rises through the gap, the defect's charge goes from +3 to +2, then +1, then 0, then −1. (+3/+2) lies 0.51 eV above the valence-band top and 2.63 eV below the conduction-band bottom. (+2/+1) lies 0.98 eV above the valence-band top and 2.16 eV below the conduction-band bottom. (+1/0) lies 2.75 eV above the valence-band top and 0.40 eV below the conduction-band bottom. (0/−1) lies 2.94 eV above the valence-band top and 0.20 eV below the conduction-band bottom.", "Counting from the valence-band top, the study from r²SCAN's energies, in the same gap, has (+3/+2) at 0.62 eV; (+2/+1) at 1.10 eV; (+1/0) at 2.59 eV. That study's energy at a charge of 0 isn't plain r²SCAN's, whose self-interaction tends to spread a carrier. The trapped electron's energy is taken from its orbital, as calculated in the same structure without that carrier.", "At a charge of −1, it has 4 C at 2.29 to 2.40 Å and 6 Si at 2.35 to 2.78 Å, where C had 4 Si at 1.89 Å (of which 1 Si is now 2.90 Å away), and lies 1.4 Å off the site, and one Si atom has moved 0.8 Å away from the defect's site. At a charge of 0, with one unpaired electron and 68% of the atoms' spin on one Sc, it has 6 Si at 2.22 to 2.66 Å and 4 C at 2.22 to 2.46 Å, where C had 4 Si at 1.89 Å (of which 1 Si is now 2.95 Å away), and lies 1.4 Å off the site. At a charge of +1, it has 4 C at 2.18 to 2.44 Å and 5 Si at 2.24 to 2.49 Å, where C had 4 Si at 1.89 Å (of which 1 Si is now 3.02 Å away), and lies 1.5 Å off the site. At a charge of +2, with one unpaired electron and 40% of the atoms' spin on one Sc, it has 4 C at 2.18 to 2.42 Å and 5 Si at 2.24 to 2.47 Å, where C had 4 Si at 1.89 Å (of which 1 Si is now 3.20 Å away), and lies 1.5 Å off the site. At a charge of +3, with two unpaired electrons and 47% of the atoms' spin on one Sc, it has 4 C at 2.17 to 2.42 Å and 5 Si at 2.31 to 2.48 Å, where C had 4 Si at 1.89 Å (of which 1 Si is now 3.31 Å away), and lies 1.5 Å off the site.", "Where a closed shell's last filled and first empty orbitals lay close in energy and were at least partly localised, our DFT code relaxed it in r²SCAN both without spin and as a triplet, in the first supercell. For the charge of −1, where they lay 0.63 eV apart, the triplet lies 0.18 eV higher than the closed shell once the spread carriers have moved with the band edges (0.14 eV higher before). So the spin at −1 is unsure in r²SCAN. Our DFT code then ran HSE06 on both spins, each held at its own structure in r²SCAN. In HSE06 the triplet at −1 is 0.20 eV higher than the closed shell. At the closed shell's structure instead, the triplet lies 0.45 eV higher than the closed shell. The spins' order may differ in the larger supercell, where they weren't compared. No state with opposed spins and no net moment was sought.", "The defect's own relaxation in HSE06 gained 0.02 eV at +3, 0.02 eV at +2, 0.01 eV at +1, 0.01 eV at 0, 0.01 eV at −1 and 0.01 eV at −2. With self-interaction taken out, the study in r²SCAN traps an electron 0.56 eV from the conduction-band bottom, at a charge of 0. Methods can differ by half an eV or more on such a carrier, even on one structure.", "At a charge of −1 the defect can capture a hole from the valence-band top, which frees 2.94 eV. The atoms then move, by 2.9 amu^½ Å in mass-weighted distance, and give 0.48 eV to phonons, so the emission peaks at 2.46 eV. Of that relaxation, 0.09 eV is the correction for the cell's size, mostly for the ions' polarisation beyond it. The motion and its forces are only those within the cell. By the forces that set off that motion, the phonons' mean energy is 46 meV. That makes the band 0.35 eV wide at half its height in the cold, and 0.42 eV at 300 K. The classical barrier to capture and the Huang–Rhys factor are too sensitive to the small forces that were left on the initial structure to be given. Any error in HSE06's gap passes into these energies. Stiff modes rule the phonons' mean energy, so a Huang–Rhys factor made from it would be a lower bound. In our one test, HSE06 put the emission of C in GaN 0.6 eV too low.", "The levels on the other site are only for information, and are from r²SCAN's energies in the first supercell, counted from HSE06's valence-band top. On C1 it costs 0.21 eV more in mid-gap, and has (+3/+2) at 1.02 eV; (+2/+1) at 1.82 eV; (+1/0) at 2.56 eV.", "No charge more positive than +3 was calculated, though it may reach one, so a level may be missing. Each charge's spin was chosen at a k-point that splits degenerate levels, and in PBEsol unless another came close there or a triplet was run as above, so a higher one may be the true one. Only the nearest neighbours are listed, so longer bonds may be left out. An element's sites are numbered in the order in which the structure lists them.", "No starting structure put a second electron into the first one's distortion, so a state with two may lie lower than any here, which would deepen its level or add one.", "The charge 0 is stable by only 0.09 eV, which is within this method's error, so it may not be stable at all. HSE06 often makes so wide a gap too narrow, by a few tenths of an eV or, in the widest, by over 2 eV, so levels may lie further from one edge or both than is given, and one just inside the true gap may be missed.", "The functionals r²SCAN, HSE06 and DD-RSH-CAM agree that this defect can turn positive (a donor level), but not on whether it can also turn negative (an acceptor level): in r²SCAN it is stable at a charge of +3, +2, +1 and 0; in HSE06 and DD-RSH-CAM at +3, +2, +1, 0 and −1. A level counts here however deep it is, and needn't dope the crystal. Further charges may be stable in each. Of the levels that can be compared, (+1/0) differs most: r²SCAN, HSE06 and DD-RSH-CAM put it 82%, 88% and 87% of the way up their gaps, and differ by 6% of the gap. These results aren't independent: each hybrid starts from r²SCAN's structures and spins and tries no other charge, and r²SCAN takes HSE06's band edges."]}, "run_times": {"this_property": ["Our DFT code, r²SCAN single point (8 atoms, 192 k-points): 10 s on 4 vCPUs (Intel Xeon).", "Our DFT code, HSE06 single point with band energies (8 atoms, 192 k-points, bands at 2 k-points): 10 s on 16 vCPUs (Intel Xeon).", "Our DFT code, r²SCAN single point with band energies (8 atoms, 300 k-points, bands at 4 k-points): 7 s on 4 vCPUs (Intel Xeon).", "Our DFT code, r²SCAN DFPT Γ-point phonons, permittivity and Born charges with their ground state (8 atoms, 192 k-points, further k-points of its own for the field's response): 13 s on 16 vCPUs (Intel Xeon).", "pydefect, finite-size charge corrections, 84 runs: 1 to 5 s each on 4 vCPUs, summing to 3.5 min.", "Our DFT code, r²SCAN relaxation of a supercell's atoms, to compare its spins, 2 runs (96 atoms, 1 k-point): 28 s (2 steps) and 3.5 min (spin-polarised, 7 steps) on 4 vCPUs (Intel Xeon).", "Our DFT code, HSE06 single point of a supercell, to compare its spins, 3 runs (96 atoms, 1 k-point): from 2.1 min to 7.7 min (spin-polarised) on 4 vCPUs (Intel Xeon), summing to 14 min.", "Its runs, timed or not, include those on the perfect crystal, and the semilocal search for the defect's structures."]}}